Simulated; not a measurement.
{"formula": "LiFeSi2O6", "space_group": "P2_1/c", "property": "band gap and magnetic moments under pressure", "method": {"name": "r²SCAN+U (U = 2.5 eV on Fe), from cells of slightly less and more volume with the shape and atoms relaxed, at 0 K", "program": "dft", "known_error": "In our tests of r²SCAN on nine mostly stiff crystals without moments, the gap's dE/d ln V was on average 1.0 eV from the measured one and its dE/dP 7 meV per GPa, though a soft crystal's error per GPa can be many times that, and those tests say nothing of a magnet's slopes."}, "notes": ["The remaining notes are on the crystal's structure and ground state.", "In our tests on oxides, the gap in r²SCAN with a U missed measured ones by 0.5 eV on average, and was about as often too wide as too narrow.", "r²SCAN+U can choose the wrong magnetic order, or give one to a crystal that really has none."], "caution": "Some of these results are doubtful; see the notes after them.", "structure": {"cell": {"a": 9.27, "b": 8.715, "c": 5.267, "beta": 102.19}, "sites": [["Li", "4e", 0.249, 0.002, 0.0143], ["Fe", "4e", 0.2502, 0.6467, 0.016], ["Si", "4e", 0.0484, 0.1612, 0.2684], ["Si", "4e", 0.4508, 0.1617, 0.7029], ["O", "4e", 0.1087, 0.2336, 0.0245], ["O", "4e", 0.1167, 0.5081, 0.8016], ["O", "4e", 0.1321, 0.6666, 0.2975], ["O", "4e", 0.3682, 0.6647, 0.733], ["O", "4e", 0.3762, 0.5014, 0.2348], ["O", "4e", 0.3957, 0.2206, 0.4042]], "relaxed_in": "r²SCAN+U (U = 2.5 eV on Fe)", "starting_structure": "a measured one from the Crystallography Open Database"}, "values": {"gap_slope_with_pressure_meV_per_GPa": null, "gap_slope_with_log_volume_eV": null, "least_direct_gap_slope_with_log_volume_eV": null, "log_moment_slope_with_log_volume": null, "hydrostatic_bulk_modulus_GPa": null}, "ground_state": {"method": "r²SCAN+U", "program": "dft", "energy_above_hull_meV_per_atom": 0, "band_gap_eV": 2.95, "magnetic_order": "antiferromagnetic"}, "notes_on_the_results": {"notes": ["Under pressure the structure rearranges, with atoms moving by up to 0.14 Å, so the numbers that follow may be far off, and don't count as results. With 2% less and more volume (steps of 0.02 in ln V), and the shape and atoms relaxed, in the same magnetic order, the pressure changes by +1.96 and −1.74 GPa, which is a bulk modulus of 92.4 GPa. Each 1% of volume changes a by 0.23%, b by 0.31% and c by 0.41%, and the angles too. The r²SCAN+U gap changes by +10 meV when squeezed and by −18 meV when stretched. Those make no single slope. The squeezed side alone gives a dE/d ln V of −0.48 eV and the stretched side −0.89, and neither counts as a result. The least direct gap changes by +12 meV when squeezed and by −37 meV when stretched. Those make no single slope. The squeezed side alone gives a dE/d ln V of −0.61 eV and the stretched side −1.85, and neither counts as a result. The integral of the spin density's size, which is 0.50 μB per atom, changes by −0.04% when squeezed and by +0.04% when stretched, so d ln m/d ln V is 0.02."]}, "run_times": {"this_property": ["r²SCAN+U relaxation in a fixed cell, 9 runs (40 atoms, 96 k-points, spin-polarised): from 1.8 min (5 steps) to 7.9 min (6 steps) on 16 vCPUs, summing to 39 min.", "r²SCAN+U single point with band energies, 3 runs (40 atoms, 96 k-points, spin-polarised): from 2.2 min to 2.8 min (both of those: bands at 60 k-points) on 16 vCPUs (Intel Xeon), summing to 7.5 min.", "Together these used 12 vCPU-hours."]}}